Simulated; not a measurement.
{"formula": "Na2PuF8", "space_group": "I4/mmm", "property": "magnetic ground state among collinear orders", "method": {"name": "r²SCAN", "program": "dft", "known_error": "On compounds of Ce, Yb and the actinides in our tests, it told rightly whether a magnet has a net moment or is an antiferromagnet in 29 of 41, and gave moments to 30 of 43 that have no magnetic order."}, "notes": ["The moments are spins alone, and a site's is that within a sphere whose radius is about 0.4 of its atom's shortest bond.", "The values with spin–orbit coupling rest on a further run, with no atom moved and the spins started along c. All the others leave it out. A small change in an actinide's spin doesn't show that the coupling matters little.", "A partly filled 5f shell has several states in r²SCAN, and a calculation can end in one that is up to 0.1 eV per atom above the lowest, with another gap and another ranking of the magnetic orders.", "The moments on plutonium are the spins alone, without the orbital moment, which opposes the spin and is usually as large or larger. The real moments on plutonium, and their order, may be quite different, or they may vanish.", "r²SCAN puts the filled 5f levels of plutonium too high and the empty ones too low, so the real gap may be much wider than r²SCAN's, as it was by 1.5 to 2 eV in our tests of three dioxides.", "With spin–orbit coupling a gap in r²SCAN is usually too narrow, so it needn't be nearer the real one than the gap without."], "caution": "Some of these results are doubtful; see the notes after them.", "values": {"magnetic_order": "ferromagnetic", "kind_of_order_is_decided_in_this_method": false, "net_moment_μB_per_formula_unit": 2.0, "magnetisation_T": 0.15, "site_moments_μB": {"Pu": 1.99, "F": -0.03}, "with_spin_orbit": {"sizes_of_spin_moments_μB": {"Pu": 1.86}, "net_spin_moment_μB_per_formula_unit": 1.91}, "without_it_on_the_same_k_points": {"sizes_of_spin_moments_μB": {"Pu": 1.99}, "net_spin_moment_μB_per_formula_unit": 2.0}, "list_of_orders_from_another_structure_or_filling": [{"order": "spins opposed in all of the Pu–Pu pairs at 5.49 Å and half at 6.49 Å", "energy_meV_per_magnetic_atom": -9.3}, {"order": "spins opposed in none of the Pu–Pu pairs at 5.49 Å and all at 6.49 Å", "energy_meV_per_magnetic_atom": -9.0}, {"order": "parallel spins", "energy_meV_per_magnetic_atom": 0}]}, "structure": {"cell": {"a": 5.493, "c": 10.407}, "sites": [["Na", "4d", 0, 0.5, 0.25], ["Pu", "2a", 0, 0, 0], ["F", "16m", 0.2203, 0.2203, 0.1188]], "relaxed_in": "r²SCAN", "starting_structure": "a calculated one, made by putting other elements into a structure from the Materials Project or the Crystallography Open Database and relaxing it with the learned potential PET-OMat"}, "ground_state": {"method": "r²SCAN", "program": "dft", "energy_above_hull_meV_per_atom": 47}, "notes_on_the_results": {"notes": ["By their coarse meshes of k-points, the list's energies can be several meV off.", "The runs in the list of orders had another structure, spin state or filling of the orbitals than the ground state, so their energies don't measure the coupling of its spins.", "The magnetic order is undecided, since the lowest states are too close to rank with confidence. One of them has opposed spins and no net moment, and the values are for another.", "This is the lowest state found from ten collinear starts. The list's distances and energies, per Pu, are from rougher runs with fewer k-points, on one structure close to the final one. With the two compared states relaxed and with the full k-points, the best other state lies 0.2 meV per Pu higher.", "Parallel spins gain 187 meV per Pu on leaving the crystal's symmetry, under which the electrons share a degenerate level's orbitals equally. That comes from filling some of those orbitals rather than others, together with the distortion, and mostly from the filling if the atoms hardly move.", "Spin–orbit coupling, which the search of orders leaves out, splits an f shell's levels by itself, so the real crystal may gain nothing by distorting.", "A run with spin–orbit coupling can settle in several states, so it was started both afresh and from the saved density of a run without the coupling. The start from the density gives the values with the coupling, since it ended 46 meV per Pu atom below the fresh start, which had a gap of 0.57 eV. These starts can't rule out a still lower state. Each run that read the density was on the DFT code, and its time includes a repeat of the run that saved it."]}}